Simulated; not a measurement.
{"formula": "HfAs", "space_group": "P6_3/mmc", "property": "electron–phonon coupling and superconductivity", "method": {"name": "Harmonic phonons and their coupling to the electrons by linear response in r²SCAN, without spin–orbit coupling, and then the isotropic Eliashberg equations, with an assumed μ* of 0.13, the conventional value (arXiv:cond-mat/9604124), which we take at the phonons' root mean square energy", "program": "dft", "known_error": "In our tests on 39 superconductors it gave 0.3 to 5.5 times the measured transition temperature, and typically 1.3 times, on 20 its λ was typically 1.5 times the value inferred from experiment, and a few metals that hardly superconduct, or don't, got transitions of up to 12 K."}, "notes": ["The mesh of phonons stands for a supercell 11 Å wide. The electrons' smearing of 0.4 eV, with which the phonons were calculated, can hide a weak charge-density wave. For the sums over the Fermi surface, the phonons and their coupling were interpolated onto a much denser mesh.", "A transition temperature of zero means that none was found down to 0.1 K."], "caution": "Some of these results are doubtful; see the notes after them.", "values": {"electron_phonon_coupling_lambda": 0.26, "lambda_by_the_element_that_moves": {"Hf": 0.19, "As": 0.08}, "three_lowest_branches_share_of_lambda_percent": 21, "most_strongly_coupled_share_of_the_zone_that_gives_half_of_lambda_percent": 27, "superconducting_temperature_K": 0.0, "superconducting_temperature_at_other_mu_star_K": {"0.10": 0, "0.16": 0}, "superconducting_temperature_anisotropic_K": 0.0, "sommerfeld_coefficient_with_phonon_enhancement_mJ_per_K2_per_mol_of_formula_units": 1.8, "states_of_both_spins_at_fermi_level_per_eV_per_atom": 0.31, "plasma_energy_eV": 3.1, "root_mean_square_fermi_speed_1e6_m_per_s": 0.48, "coupling_weighted_logarithmic_mean_phonon_energy_meV": 13, "coupling_weighted_root_mean_square_phonon_energy_meV": 16, "lambda_times_mean_square_phonon_energy_meV2": 72, "phonon_energy_below_which_half_of_lambda_lies_meV": 13, "highest_phonon_energy_meV": 32}, "structure": {"cell": {"a": 3.793, "c": 12.684}, "sites": [["Hf", "4f", "1/3", "2/3", 0.6172], ["As", "2a", 0, 0, 0], ["As", "2c", "1/3", "2/3", 0.25]], "relaxed_in": "r²SCAN", "starting_structure": "a calculated one from the Materials Project"}, "ground_state": {"method": "r²SCAN", "program": "dft", "energy_above_hull_meV_per_atom": 0, "magnetic_order": "none"}, "notes_on_the_results": {"notes": ["With an eighth of the points on the mesh for the Fermi surface, λ comes out 2% lower. The full mesh's density of states is within 3% of the converged one. The phonons' own mesh wasn't refined. The phonons were calculated directly at none of the wavevectors that would double the primitive cell, so an instability there could be missed.", "The remaining notes are on the crystal's structure and ground state.", "Only estimates put some other structures of this formula higher, so one may still be lower. They rest partly on a stored DFT result in the DFT code's r²SCAN+rVV10, shifted by a fit to the scale of the DFT code's r²SCAN, and partly on a structure that a learned potential relaxed, and DFT didn't."]}, "run_times": {"this_property": ["r²SCAN single point, 2 runs (8 atoms): 5 s (72 k-points) and 11 s (676 k-points) on 4 vCPUs.", "r²SCAN relaxation (8 atoms, 300 k-points, 3 steps): 9 s on 4 vCPUs (AMD EPYC 9R45).", "r²SCAN DFPT electron–phonon coupling with its ground state, Boltzmann resistivity and Eliashberg equations (8 atoms, 243 k-points, 9-point q-mesh, 4,608-point fine k- and q-mesh): 9.9 min on 60 vCPUs (AMD EPYC).", "Together these used 9.9 vCPU-hours."]}}